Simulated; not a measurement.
{"title": "The residual resistivity of TiSi2 (C49) with a long-range order of 0.50", "composition, at.%": {"Ti": 33.3, "Si": 66.7}, "the perfect crystal": "TiSi2 (C49), Cmcm (63)", "series": ["The residual resistivity of TiSi2 (C49) as it loses its order", "The residual resistivity of silicides with a long-range order of about 0.5"], "method": "The Kubo–Greenwood formula, summed by our own script on the levels and velocities of plane-wave PAW DFT in VASP 6.6.1, in r²SCAN, PBEsol and LDA, all on structures that PBEsol relaxed at 400 eV on 2×2×2 k-points. Each method has one self-consistent run on each cell, on 8 other inequivalent k-points, at 400 eV, with a Gaussian smearing of 0.1 eV and the PBE PAW datasets Si and Ti_pv. The runs have no spin, and no moments were tried. A periodic cell conducts perfectly by itself, so each one's conductivity, as a mean over directions, was summed with an added scattering rate η of 0.1 to 0.5 eV (a Lorentzian's half width), and fitted to 1/(ρ + aη) + cη. The result is the cells' mean ρ, and the extrapolation is our own. The atoms are at rest, so it leaves out phonons, as well as grain boundaries, surfaces, spin–orbit coupling and localisation beyond the cell.", "structures found by": "Three supercells of different shapes each had 66 Ti and 132 Si sites. In each, 22 random atoms of each element swapped places. The long-range order is 1 less the shares of each element's sites that hold the other, so that 0 is random. Each cell was shaken and relaxed on the learned potential PET-MAD, and PBEsol then relaxed its atoms and its cell. The disorder is frozen in, and wasn't annealed. We didn't calculate whether the crystal would hold so much, or would hold it in this form, so a real film may instead have other defects, clusters or a second phase.", "our tests": "We compared about 680 of our results with about 3 defects for each 100 sites, in PBEsol, with the dilute limit by another method and program, which they needn't match exactly. In hosts with ample carriers, about 530 defects with no spin gave a median of 0.99 times that limit, with four fifths between 0.78 and 1.22 times, and all between 0.3 and 2.5. Another 70 weak scatterers, whose limit is under 5 µΩ·cm, gave 0.8 to 2.3 times, and 34 that were run with spin 0.2 to 1.9. In semimetals and other hosts with few carriers, 46 gave 0.1 to 3.3 times. That leaves out the cases that we call unresolved and ten whose guests lay in another place, and no larger amount was compared. The functionals share these errors, so their spread is no bound on them.", "lab check": "This method narrowly passed its lab check on crystals. r²SCAN (or PBEsol, for three with moments) was off by a factor of 1.32 on average, where our limit for passing is 1.35, against the measured residual resistivities of 21 crystals with 2 to 26% of vacancies or solutes. It gave 0.6 to 1.3 times the measured value, but 3.5 times for one nitride whose perfect crystal is unstable. It put in the right order all ten pairs that differ only in amount, and whose measured values differ by over 20%. None had interstitials or exchanged atoms, and none was of NiAl, TiN, Ru, Mo, Rh or Ir.", "doubts": ["Some of these results are doubtful; see the notes after them."], "results": {"r²SCAN": {"the residual resistivity, in µΩ·cm": 156, "the same from each cell alone, µΩ·cm": [156, 157, 155], "the same from η of 0.2 to 0.6 eV, µΩ·cm": 156, "the same for the perfect crystal, which should give zero, µΩ·cm": 7.4, "states at the Fermi level, per eV and atom": 0.46, "the perfect crystal's states there": 0.24, "energy over the perfect crystal, eV per atom": 0.323}, "PBEsol": {"the residual resistivity, in µΩ·cm": 152, "the same from each cell alone, µΩ·cm": [154, 152, 150], "the same from η of 0.2 to 0.6 eV, µΩ·cm": 152, "the same for the perfect crystal, which should give zero, µΩ·cm": 8.8, "states at the Fermi level, per eV and atom": 0.51, "the perfect crystal's states there": 0.26, "energy over the perfect crystal, eV per atom": 0.301}, "LDA": {"the residual resistivity, in µΩ·cm": 153, "the same from each cell alone, µΩ·cm": [155, 153, 151], "the same from η of 0.2 to 0.6 eV, µΩ·cm": 153, "the same for the perfect crystal, which should give zero, µΩ·cm": 9.2, "states at the Fermi level, per eV and atom": 0.51, "the perfect crystal's states there": 0.26, "energy over the perfect crystal, eV per atom": 0.31}}, "the methods' range, as % of their mean": 3, "each element's rough share of the states at the Fermi level within the atoms' spheres, in r²SCAN, %": {"Ti": 80, "Si": 20}, "the relaxed cells, in PBEsol": {"density, g/cm³": 3.99, "the perfect crystal's density, g/cm³": 4.13, "swelling over the perfect crystal with as many sites, % by volume (unsure by 0.5 points or more)": 3.6, "the largest principal strain of any cell against the perfect crystal, at equal volumes, % (unsure by up to 2 points)": 10.6, "rms move of the atoms from their sites, Å": 0.53, "shortest and typical distance from an atom of the first element to the nearest of the second, Å": {"Ti–Ti": [2.58, 2.82], "Ti–Si": [2.4, 2.53], "Si–Si": [2.33, 2.46]}}, "the first cell": {"vectors, Å": [[1.914, -6.163, -10.942], [14.737, -0.208, 3.685], [0.129, -12.852, 7.652]], "atoms, Å": [["Si", 2.99, -13.55, -2.35], ["Si", 4.07, -7.3, -8.04], ["Si", 4.19, -18.05, -2.17], ["Si", 3.46, -11.82, -4.9], ["Si", 3.48, -7.18, -4.32], ["Si", 3.84, -5.33, -6.32], ["Si", 3.5, -9.3, -5.95], ["Si", 3.49, -11.33, -1.28], ["Si", 3.84, -8.11, -1.15], ["Si", 3.66, -5.85, -2.12], ["Si", 3.64, -3.08, -0.87], ["Si", 4.62, -11.48, 2.86], ["Si", 3.77, -6.91, 2.63], ["Si", 3.82, -5.37, 0.62], ["Si", 5.37, -9.59, -7.54], ["Si", 4.07, -9.6, 0.76], ["Si", 3.79, -11.8, 6.66], ["Si", 5.69, -13.8, -4.49], ["Si", 5.77, -11.76, -6.2], ["Si", 6.19, -9.46, -4.03], ["Si", 3.91, -9.7, 4.53], ["Si", 5.33, -11.59, -3.38], ["Si", 5.09, -5.35, -3.93], ["Si", 5.92, -13.63, 3.17], ["Si", 5.62, -11.7, 0.55], ["Si", 5.72, -9.35, 2.65], ["Si", 6.07, -15.16, 0.33], ["Si", 5.83, -5.26, -0.81], ["Si", 5.78, -13.7, 6.92], ["Si", 5.69, -11.89, 5.04], ["Si", 5.49, -3.15, -2.54], ["Si", 5.85, -5.59, 2.68], ["Si", 7.84, -13.79, -2.45], ["Si", 7.21, -7.14, -7.9], ["Si", 7.44, -18.0, -2.44], ["Si", 6.14, -15.81, -1.99], ["Si", 5.01, -3.28, 1.35], ["Si", 7.45, -13.36, 1.02], ["Si", 7.58, -7.01, -4.48], ["Si", 6.9, -4.97, -5.61], ["Si", 7.57, -15.87, 3.43], ["Si", 7.43, -9.6, -6.17], ["Si", 7.75, -7.55, -0.67], ["Si", 7.62, -5.55, -2.53], ["Si", 7.41, -3.33, -0.69], ["Si", 8.02, -9.67, -2.38], ["Si", 7.65, -5.91, 1.05], ["Si", 7.37, -3.55, 2.87], ["Si", 7.32, -9.59, 0.75], ["Si", 7.47, -5.98, 4.49], ["Si", 9.28, -9.37, -4.5], ["Si", 7.27, -9.64, 4.81], ["Si", 8.77, -18.09, 0.25], ["Si", 9.4, -13.78, -0.32], ["Si", 9.6, -12.06, -2.61], ["Si", 9.87, -7.41, 1.43], ["Si", 9.0, -13.78, 2.99], ["Si", 9.74, -11.61, 1.33], ["Si", 9.7, -7.56, 4.52], ["Si", 9.16, -13.58, 7.0], ["Si", 9.27, -11.81, 4.82], ["Si", 9.08, -9.76, 7.1], ["Si", 9.2, -3.19, -2.5], ["Si", 10.97, -14.18, -2.16], ["Si", 11.04, -6.95, -8.05], ["Si", 8.95, -11.85, 8.92], ["Si", 10.99, -15.93, -0.15], ["Si", 9.21, -3.22, 1.09], ["Si", 10.77, -11.3, -4.59], ["Si", 11.11, -5.34, -6.21], ["Si", 10.8, -15.94, 3.03], ["Si", 11.2, -9.34, -6.41], ["Si", 11.12, -7.11, -0.89], ["Si", 11.18, -5.54, -2.75], ["Si", 10.93, -3.04, -0.72], ["Si", 11.1, -9.49, -2.61], ["Si", 11.27, -11.9, 3.32], ["Si", 11.85, -7.34, 2.89], ["Si", 11.24, -5.5, 1.08], ["Si", 11.15, -3.16, 2.81], ["Si", 11.91, -10.15, 1.01], ["Si", 12.53, -13.14, -4.16], ["Si", 11.09, -5.52, 4.73], ["Si", 13.02, -9.43, -4.55], ["Si", 10.75, -9.81, 5.32], ["Si", 13.46, -12.03, -2.14], ["Si", 13.0, -9.67, -1.14], ["Si", 13.11, -15.82, -2.43], ["Si", 13.08, -5.51, -4.51], ["Si", 13.21, -14.23, 3.78], ["Si", 13.11, -12.19, 1.15], ["Si", 12.87, -9.71, 3.37], ["Si", 13.05, -15.93, 1.46], ["Si", 12.82, -12.12, 5.28], ["Si", 12.73, -9.96, 6.59], ["Si", 12.56, -3.43, -2.76], ["Si", 12.94, -0.8, 2.76], ["Si", 12.85, -12.17, 8.56], ["Si", 14.91, -15.79, -0.63], ["Si", 13.01, -3.01, 1.15], ["Si", 14.85, -7.3, -4.51], ["Si", 14.93, -18.05, 1.31], ["Si", 12.98, -3.19, 4.72], ["Si", 15.16, -13.15, -0.55], ["Si", 14.82, -7.04, -0.84], ["Si", 14.73, -5.27, -2.51], ["Si", 14.86, -3.13, -1.01], ["Si", 14.84, -9.4, -2.83], ["Si", 14.93, -11.87, 3.14], ["Si", 14.66, -5.81, 1.15], ["Si", 14.81, -3.21, 3.04], ["Si", 14.46, -9.6, 1.19], ["Si", 14.67, -12.08, 7.01], ["Si", 14.83, -7.52, 6.05], ["Si", 14.95, -5.52, 4.76], ["Si", 2.05, -9.21, -8.1], ["Si", 0.45, -11.8, 7.05], ["Si", 2.49, -14.2, -4.7], ["Si", 16.01, -11.58, -2.14], ["Si", 1.51, -9.18, -4.53], ["Si", 15.01, -9.82, 7.71], ["Si", 2.07, -5.17, -8.3], ["Si", 2.05, -14.32, -0.26], ["Si", 1.57, -9.48, -0.81], ["Si", 1.77, -15.79, -2.55], ["Si", 2.67, -15.08, 3.19], ["Si", 2.31, -11.52, 1.04], ["Si", 2.26, -9.5, 2.45], ["Si", 1.94, -1.12, -0.7], ["Si", 2.33, -12.66, 3.43], ["Si", 1.72, -11.19, 5.15], ["Si", 1.7, -3.02, -2.44], ["Ti", 1.48, -5.2, 3.4], ["Ti", 3.91, -15.95, -0.78], ["Ti", 2.19, -3.32, 1.19], ["Ti", 3.88, -13.56, 1.51], ["Ti", 5.01, -16.09, 2.5], ["Ti", 3.93, -13.97, 5.13], ["Ti", 3.73, -9.56, -3.32], ["Ti", 3.81, -1.0, 0.9], ["Ti", 5.5, -7.63, -5.79], ["Ti", 6.07, -17.8, -0.24], ["Ti", 5.85, -7.35, -2.55], ["Ti", 5.43, -13.25, -1.44], ["Ti", 5.64, -9.97, -1.32], ["Ti", 4.21, -15.87, -3.75], ["Ti", 5.55, -7.48, 0.76], ["Ti", 5.46, -7.59, 4.43], ["Ti", 5.4, -9.66, 6.7], ["Ti", 7.77, -11.56, -4.38], ["Ti", 7.93, -11.62, -0.75], ["Ti", 7.46, -14.08, 5.21], ["Ti", 7.48, -11.45, 2.85], ["Ti", 7.18, -1.54, 1.16], ["Ti", 7.85, -7.94, 2.85], ["Ti", 7.49, -11.61, 6.83], ["Ti", 9.19, -7.65, -6.43], ["Ti", 9.76, -13.86, -4.47], ["Ti", 9.36, -7.54, -2.64], ["Ti", 9.75, -9.32, -0.2], ["Ti", 8.93, -16.1, -1.72], ["Ti", 9.23, -5.07, -4.45], ["Ti", 10.36, -9.51, 2.92], ["Ti", 8.62, -15.72, 1.14], ["Ti", 9.43, -5.1, -0.74], ["Ti", 9.42, -5.19, 2.83], ["Ti", 11.32, -13.91, 1.74], ["Ti", 11.25, -7.44, -4.54], ["Ti", 11.27, -11.85, -0.79], ["Ti", 10.88, -13.95, 4.93], ["Ti", 10.87, -1.2, 1.12], ["Ti", 10.82, -11.66, 7.06], ["Ti", 13.17, -7.35, -6.43], ["Ti", 12.99, -17.7, -0.55], ["Ti", 13.13, -7.5, -2.61], ["Ti", 12.94, -14.19, -0.57], ["Ti", 12.89, -7.74, 0.69], ["Ti", 12.86, -4.93, -0.68], ["Ti", 12.4, -7.87, 5.17], ["Ti", 13.02, -14.28, 6.75], ["Ti", 12.96, -5.06, 2.9], ["Ti", 15.22, -14.13, -2.83], ["Ti", 14.84, -11.37, -4.45], ["Ti", 14.84, -13.96, 1.82], ["Ti", 14.86, -16.35, 3.27], ["Ti", 15.37, -13.73, 5.28], ["Ti", 15.08, -13.95, 8.84], ["Ti", 14.5, -7.67, 3.16], ["Ti", 1.99, -7.17, -9.9], ["Ti", 14.78, -10.27, 5.0], ["Ti", 1.85, -7.13, -6.4], ["Ti", 1.65, -7.56, -2.57], ["Ti", 1.46, -11.18, -2.88], ["Ti", 2.03, -4.97, -4.11], ["Ti", 2.19, -7.48, 0.81], ["Ti", 2.15, -16.39, 1.24], ["Ti", 1.7, -5.0, -0.9], ["Ti", 2.14, -7.76, 4.34]]}, "notes_on_the_results": {"doubts": ["In the relaxation up to 39% of a cell's atoms on sites moved by over 0.6 Å, so the lattice has partly rebuilt itself, and the name says only how it began.", "A cell changed its shape by 11%, which a film's surroundings might not allow."]}, "run_times": ["relaxations with the learned potential PET-MAD, and not DFT, 4 runs (198 atoms): 38 to 314 s each on 4 vCPUs (AMD EPYC).", "PBEsol relaxation, in VASP, 8 runs (198 atoms): 1,616 to 5,112 s each on 32 vCPUs (AMD EPYC, Intel Xeon).", "r²SCAN single point with optical matrix elements, in VASP, 6 runs (198 atoms): 1,621 to 2,679 s each on 32 vCPUs (AMD EPYC, Intel Xeon).", "PBEsol single point with optical matrix elements, in VASP, 6 runs (198 atoms): 1,127 to 2,494 s each on 32 vCPUs (AMD EPYC, Intel Xeon).", "LDA single point with optical matrix elements, in VASP, 6 runs (198 atoms): 1,025 to 1,805 s each on 32 vCPUs (AMD EPYC, Intel Xeon)."]}